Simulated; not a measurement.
{"formula": "TaPd6Ag3", "space_group": "P2_1/m", "property": "plasma frequency and Fermi velocity", "method": {"name": "r²SCAN", "program": "The DFT code and BoltzTraP2 26.3.1", "known_error": "In our tests on 28 metals, its plasma frequencies missed the measured ones by 13% in the median and were mostly too high, most of all in the magnets Fe and FeSn, at 1.7 and 2.6 times the measured."}, "notes": ["BoltzTraP2 interpolated the bands from 10246 irreducible k-points. The sums over the Fermi surface are at 300 K, without spin–orbit coupling. The plasma frequency is Drude's, unscreened. All electrons are taken to have one mean free path λ, which isn't calculated. Correlations that make electrons heavier are left out."], "structure": {"cell": {"a": 8.753, "b": 4.031, "c": 9.008, "beta": 92.31}, "sites": [["Ta", "2e", 0.0634, 0.25, 0.3732], ["Pd", "2e", 0.1328, 0.25, 0.6851], ["Pd", "2e", 0.3464, 0.25, 0.302], ["Pd", "2e", 0.5511, 0.25, 0.8997], ["Pd", "2e", 0.7713, 0.25, 0.5018], ["Pd", "2e", 0.8479, 0.25, 0.7978], ["Pd", "2e", 0.9518, 0.25, 0.1029], ["Ag", "2e", 0.2503, 0.25, 0.9965], ["Ag", "2e", 0.4494, 0.25, 0.5996], ["Ag", "2e", 0.6519, 0.25, 0.2024]], "relaxed_in": "r²SCAN", "starting_structure": "a calculated one from the Alexandria database"}, "values": {"plasma_frequency_eV": 3.2, "rms_fermi_velocity_1e5_m_per_s": 4.03, "resistivity_times_mean_free_path_1e-16_ohm_m2": 21.3, "lowest_plasma_frequency_eV": 2.71, "highest_plasma_frequency_eV": 3.45, "resistivity_times_mean_free_path_along_best_axis_1e-16_ohm_m2": 17.2, "resistivity_times_mean_free_path_along_worst_axis_1e-16_ohm_m2": 30.5}, "ground_state": {"method": "r²SCAN", "program": "dft", "energy_above_hull_meV_per_atom": 40, "magnetic_order": "none"}, "notes_on_the_results": {"notes": ["The plasma frequency is 3.45 eV along b, 3.37 at 6° from [101] and 2.71 at 4° from [10−1], with a root mean square of 3.20. On their own k-mesh, these sums have 0.38 states per eV and atom at the Fermi level.", "The resistivity times λ is 17.2 × 10⁻¹⁶ Ω m² along b, 20.1 at 8° from [101] and 30.5 at 6° from [10−1], with a harmonic mean of 21.3."]}, "run_times": {"this_property": ["r²SCAN single point with band energies, 37 runs (20 atoms, 150 k-points): from 12 s (bands at 72 k-points) to 2.2 min (bands at 532 k-points) on 16 vCPUs, summing to 49 min.", "BoltzTraP2, band interpolation and Boltzmann transport, 4 runs (20 atoms, 8 bands): from 2 s (72 irreducible k-points) to 10 s (1,332 irreducible k-points) on 4 vCPUs (AMD EPYC), summing to 20 s.", "BoltzTraP2, band interpolation and Boltzmann transport, 2 runs (20 atoms, 8 bands): 33 s (3,729 irreducible k-points) and 5.5 min (10,246 irreducible k-points) on 32 vCPUs.", "Together these used 16 vCPU-hours."]}}